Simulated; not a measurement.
{"formula": "Pr2O3", "space_group": "P-3m1", "property": "the band gap in the modified Becke–Johnson potential, a semilocal stand-in for a hybrid", "method": {"name": "the mBJ potential, starting from the crystal as relaxed in r²SCAN", "program": "VASP 6.6.1", "run_in": "mBJ", "in_general": "Tran and Blaha's potential (2009) is made for gaps. It is self-consistent on the ground state's structure and magnetic order, without spin–orbit coupling. In our tests against measured gaps, it erred by 0.2 eV without bias for 29 common s–p semiconductors, where r²SCAN was 0.55 too low. mBJ averaged 0.7 too low for wide-gap insulators, 0.4 for empty d shells and 1.3 for copper(I). Open d shells can be far off. VASP gives the potential and its levels, and our own scripts find the band edges.", "caveats": ["The authors of mBJ fitted its two parameters to the measured band gaps of 23 solids, and this crystal may have been among them.", "A structure of 1926 has it in P321. This is the accepted one, in P-3m1.", "Our PAW files hold the 4f electrons of Pr in the core, as those of a trivalent ion, so its 4f moments and levels are left out unless a method treats that shell by name."]}, "structure": {"cell": {"a": 3.895, "c": 6.087}, "sites": [["Pr", "2d", "1/3", "2/3", 0.2475], ["O", "1a", 0, 0, 0], ["O", "2d", "1/3", "2/3", 0.6453]], "relaxed_in": "r²SCAN", "starting_structure": "a calculated one from the Materials Project"}, "values": {"band_gap_in_mBJ_in_eV": 5.12, "excess_of_the_least_direct_gap_over_the_band_gap_in_mBJ_in_eV": 0.33}, "notes_on_the_results": {"notes": ["Band gap in mBJ, by VASP, on the structure that r²SCAN gave: 5.12 eV, indirect, from Γ to K. The least direct gap is 5.44 eV, at K.", "The potential's strength c, which follows from the cell's mean of |∇ρ|/ρ, is 1.38. Becke and Johnson's own potential has c = 1.", "Band gap in r²SCAN itself, by our DFT code in the ground state: 4.17 eV, indirect, from Γ to K."]}, "run_times": {"this_calculation": ["VASP, mBJ ground state and band-edge search (5 atoms, 144 k-points): 45 s on 16 vCPUs (AMD EPYC)."]}}